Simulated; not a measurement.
{"formula": "AuPS2", "space_group": "Cm", "property": "one free layer's structure and bands, and the energy to peel it off the crystal", "method": {"name": "r²SCAN+rVV10", "program": "dft", "known_error": "In our tests its exfoliation energies lay within the wide scatter of measurements for three crystals and 35% under the one measurement for a fourth, the gaps of 11 monolayers were on average a fifth narrower than tunnelling spectra give on a substrate (which itself narrows them), and the ionisation energies of three dichalcogenides were within 0.15 eV of the usual values on a substrate, so that with the narrow gaps their affinities came out 0.4 to 0.6 eV too large, while wide-gap BN's ionisation energy was 1.5 eV too small."}, "notes": ["A layer's two faces differ, and the crystal's layers all point one way, so the free layer's energy includes that of the field across it, which the crystal lacks.", "Here k is in the reciprocal vectors of the layer's cell.", "The layer is polar, so its ionisation energies and affinities are for its lower face and then its upper one, by the heights in its structure.", "The layer's values leave out spin–orbit coupling, which can narrow a gap by several tenths of an eV, and move its edges, where they have Au states.", "The layer was relaxed with about 14 Å of vacuum between its images, keeping its symmetry, and wasn't tested for distortions or unstable vibrations. Its cell is converged to about 0.3% by its stress, with any steps made between relaxations in fixed cells.", "The space group and the ground state are the bulk crystal's, as are the sizes of the errors in the later notes, though their warnings about the method hold for the layer too."], "caution": "Some of these results are doubtful; see the notes after them.", "structure": {"free_layer": {"layer_group_in_its_standard_setting": "pm11", "cell": {"a": 3.585, "b": 4.25, "gamma": 90.0}, "columns": ["element", "x", "y", "height_Å"], "atoms": [["Au", 0.0, 0.1721, 0.784], ["P", 0.5, 0.497, 0.076], ["S", 0.5, 0.6786, -1.682], ["S", 0.5, 0.828, 1.682]], "relaxed_in": "r²SCAN+rVV10"}, "bulk_crystal": {"cell": {"a": 11.543, "b": 3.591, "c": 4.294, "beta": 103.3}, "sites": [["Au", "2a", 0, 0, 0], ["P", "2a", 0.4394, 0, 0.2854], ["S", "2a", 0.282, 0, 0.3755], ["S", "2a", 0.5781, 0, 0.7058]], "relaxed_in": "r²SCAN+rVV10", "starting_structure": "a calculated one from the Alexandria database"}}, "values": {"exfoliation_energy_meV_per_Å2": 24.2, "exfoliation_energy_meV_per_atom": 93, "layer_band_gap_eV": 0.93, "layer_gap_is_direct": false, "layer_least_direct_gap_eV": 1.35, "layer_valence_top_at": "Γ", "layer_conduction_bottom_at": "a point near k = (0.27, 0.49)", "layer_ionisation_energy_eV": [6.49, 5.43], "layer_electron_affinity_eV": [5.57, 4.5], "layer_step_in_vacuum_level_eV": 1.07, "layer_magnetic_order": "none", "layer_thickness_between_outermost_nuclei_Å": 3.36, "layer_strain_when_freed_percent": {"least": -1.0, "greatest": -0.2}, "layer_spacing_in_the_crystal_Å": 5.62, "shortest_contact_between_layers_Å": 3.28}, "ground_state": {"method": "r²SCAN+rVV10", "program": "dft", "energy_above_hull_meV_per_atom": 18, "magnetic_order": "none"}, "notes_on_the_results": {"notes": ["Where the edges lie is less sure than the gap, since other valleys may come close.", "The layer's gap in HSE06 isn't given, since that is set up only for a layer with a gap of its own whose two faces' vacuum levels differ by under 0.5 eV.", "In the DFT code's r²SCAN+rVV10, with no dipole correction, the layer's gap is 0.90 eV with spin–orbit coupling and 0.94 eV without. Without the dipole correction, the field of the layer's images can move both these results, so neither can be set against the 0.93 eV that it has with that correction.", "The gap with spin–orbit coupling isn't given as a value, since its run lacks a dipole correction.", "The shortest contact between the crystal's layers is Au–S, which may be partly a chemical bond, unlike those in the van der Waals crystals of our tests.", "The remaining notes are on the crystal's structure and ground state.", "At its size, the gap in r²SCAN+rVV10 is typically 20 to 40% too narrow, by our tests, and can be under half the real one."]}, "run_times": {"this_property": ["r²SCAN+rVV10 single point, 6 runs (4 atoms): from 8 s (40 k-points, cell with vacuum) to 24 s (441 k-points) on 4 vCPUs (Intel Xeon), summing to 96 s.", "r²SCAN+rVV10 relaxation in a fixed cell, 4 runs (4 atoms, 63 k-points, cell with vacuum): from 17 s to 22 s (both of those: 6 steps) on 4 vCPUs (Intel Xeon), summing to 79 s.", "r²SCAN+rVV10 single point with band energies, 2 runs (4 atoms, 72 k-points, bands at 158 k-points, cell with vacuum): 9 to 14 s each on 16 vCPUs (Intel Xeon).", "r²SCAN+rVV10 single point with band energies, 2 runs (4 atoms, 72 k-points, cell with vacuum): 19 s (bands at 34 k-points) and 21 s (bands at 32 k-points) on 4 vCPUs (Intel Xeon).", "r²SCAN+rVV10+SOC single point with band energies (4 atoms, 40 k-points, bands at 14 k-points, cell with vacuum): 8 s on 16 vCPUs (Intel Xeon).", "Together these used 23 vCPU-minutes."]}}